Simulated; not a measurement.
{"formula": "Rb2S5", "space_group": "P2_12_12_1", "property": "surface energy and band edges", "of": {"face": "(0 1 0)", "termination": "Rb (out of Rb2S2), with S at 0.84 Å, S (out of RbS) at 1.19 Å, Rb (out of RbS) at 2.28 Å, S at 2.49 Å, S at 2.90 Å, RbS2 (out of Rb2S2) at 3.43 Å and S at 3.97 Å beneath it as cut"}, "method": {"name": "r²SCAN+rVV10 on a slab", "program": "dft"}, "notes": ["The cut isn't flat, but goes round some atoms.", "The cut breaks 22.8 Rb–S (3.27 to 3.80 Å) bonds per nm², for the two new faces together.", "The slab is bare and stoichiometric. A learned potential (PET-OMat) chose its cut and starting positions, from which r²SCAN+rVV10 relaxed it, with its middle held.", "The remaining notes are on the crystal's structure and ground state.", "The gap in r²SCAN+rVV10 is typically 20 to 30% too narrow, by our tests."], "caution": "Some of these results are doubtful; see the notes after them.", "structure": {"cell": {"a": 6.55, "b": 6.832, "c": 17.377}, "sites": [["Rb", "4a", 0.0782, 0.2528, 0.1609], ["Rb", "4a", 0.1113, 0.419, 0.5151], ["S", "4a", 0.0499, 0.7564, 0.1574], ["S", "4a", 0.0584, 0.6123, 0.8043], ["S", "4a", 0.071, 0.3705, 0.8771], ["S", "4a", 0.0883, 0.9211, 0.5233], ["S", "4a", 0.2499, 0.8287, 0.8487]], "relaxed_in": "r²SCAN+rVV10", "starting_structure": "a calculated one from the Materials Project", "slab": {"atoms": 84, "thickness_A": 20.5, "surface_cell": {"a": 6.55, "b": 17.38, "gamma": 90.0}}}, "values": {"surface_energy_J_per_m2": null, "ionisation_energy_eV": null, "electron_affinity_eV": null}, "ground_state": {"method": "r²SCAN+rVV10", "program": "dft", "energy_above_hull_meV_per_atom": 0, "magnetic_order": "none"}, "notes_on_the_results": {"notes": ["More than 3.5 Å below the face, neighbouring atoms move 0.5 Å against each other as the slab relaxes, so it may no longer be a piece of this crystal. So its figures are unreliable, and none is given as a value.", "The remaining notes are on the crystal's structure and ground state.", "The crystal's relaxation moved far from the starting structure.", "Learned potentials relaxed some other structures of this formula and put them higher, and DFT didn't calculate them, so one may still be lower."], "on_the_method": {"known_error": "None applies, since it gives no value."}}, "run_times": {"this_property": ["The learned potential PET-OMat, first guess at the structure, which DFT may not use (28 atoms): 14 s on 4 vCPUs (Intel Xeon).", "The learned potential PET-OMat, screening and relaxations of candidate slabs, 3 runs (at most 128 atoms): from 2.1 min (1 face) to 10 min (13 faces) on 16 vCPUs, summing to 15 min.", "r²SCAN+rVV10 relaxation in a fixed cell, 12 runs (cell with vacuum): from 16 s (28 atoms, 9 k-points, 6 steps) to 2.0 min (84 atoms, 8 k-points, 8 steps) on 16 vCPUs, summing to 11 min.", "r²SCAN+rVV10 single point, 19 runs: from 9 s (28 atoms, 32 k-points) to 76 s (84 atoms, 8 k-points, cell with vacuum) on 16 vCPUs, summing to 10 min.", "r²SCAN+rVV10 single point, 2 runs (28 atoms, 4 k-points, cell with vacuum): 17 s each on 4 vCPUs (AMD EPYC).", "r²SCAN+rVV10 single point with band energies, 6 runs (cell with vacuum): from 47 s (56 atoms, 12 k-points, bands at 16 k-points) to 2.2 min (84 atoms, 8 k-points, bands at 14 k-points) on 16 vCPUs, summing to 9.4 min.", "r²SCAN+rVV10 single point with band energies, 2 runs (28 atoms, bands at 1 k-point): 19 s (12 k-points) and 24 s (18 k-points) on 4 vCPUs (AMD EPYC).", "HSE06 single point with band energies (28 atoms, 18 k-points, bands at 4 k-points): 33 s on 32 vCPUs (AMD EPYC).", "HSE06 single point, 5 runs (cell with vacuum): from 19 s (28 atoms, 4 k-points) to 2.1 min (56 atoms, 3 k-points) on 16 vCPUs (AMD EPYC), summing to 5.2 min.", "Together these used 14 vCPU-hours.", "These runs were for 6 cuts of its faces together."]}}